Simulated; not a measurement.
{"formula": "Mg14FeSn", "space_group": "P-6m2", "property": "magnetic ground state among collinear orders", "method": {"name": "r²SCAN", "program": "dft", "known_error": "On metals of V to Ni other than oxides and halides in our tests, it told rightly whether a magnet has a net moment or is an antiferromagnet in 82 of 96, made strong magnets' net moments 14% too large on average, and gave moments to 13 of 22 that have no magnetic order. Its competing phases and elements may have used any of our builds. Put on one zero, their energies agreed within 0.13 meV per atom in nine of ten, but about one magnetic run in fifty ended in another state."}, "notes": ["The moments are spins alone, and a site's is that within a sphere whose radius is about 0.4 of its atom's shortest bond.", "A label such as Mg2 counts that element's sites, in the structure's order.", "The values with spin–orbit coupling rest on a further run, with no atom moved and the spins started along c. All the others leave it out.", "Moments that are too large can reverse the polarisation's sign, as they do in iron.", "r²SCAN puts the magnetic metals Cr, Fe and Co too low in energy beside many of their compounds, so one that has been made can seem unstable, most of all where that element is among its competing phases.", "In our tests r²SCAN made most magnetic metals' net moments too large, a few by over half. A weak moment can be several times too large, and even a large one may not be real."], "caution": "Some of these results are doubtful; see the notes after them.", "structure": {"cell": {"a": 6.274, "c": 10.114}, "sites": [["Mg", "2g", 0, 0, 0.2508], ["Mg", "3j", 0.8343, 0.1657, 0], ["Mg", "3k", 0.833, 0.167, 0.5], ["Mg", "6n", 0.4971, 0.5029, 0.2425], ["Fe", "1c", "1/3", "2/3", 0], ["Sn", "1d", "1/3", "2/3", 0.5]], "relaxed_in": "r²SCAN", "starting_structure": "a calculated one from the Alexandria database"}, "values": {"magnetic_order": "ferromagnetic", "kind_of_order_is_decided_in_this_method": true, "net_moment_μB_per_formula_unit": 2.76, "magnetisation_T": 0.093, "site_moments_μB": {"Mg2": -0.04, "Fe": 3.19}, "spin_polarisation_at_fermi_level_percent": -14, "with_spin_orbit": {"sizes_of_spin_moments_μB": {"Fe": 3.15}, "net_spin_moment_μB_per_formula_unit": 2.32}, "without_it_on_the_same_k_points": {"sizes_of_spin_moments_μB": {"Fe": 3.16}, "net_spin_moment_μB_per_formula_unit": 2.32}, "list_of_orders": [{"order": "spins opposed in 2/3 of the Fe–Fe pairs at 6.27 Å and none at 10.11 Å", "energy_meV_per_magnetic_atom": -19.7}, {"order": "spins opposed in 2/3 of the Fe–Fe pairs at 6.27 Å and all at 10.11 Å", "energy_meV_per_magnetic_atom": -0.1}, {"order": "parallel spins", "energy_meV_per_magnetic_atom": 0}, {"order": "spins opposed in none of the Fe–Fe pairs at 6.27 Å and all at 10.11 Å", "energy_meV_per_magnetic_atom": 6.0}]}, "ground_state": {"method": "r²SCAN", "program": "dft", "energy_above_hull_meV_per_atom": 97}, "notes_on_the_results": {"notes": ["By their coarse meshes of k-points, the list's energies can be several meV off.", "The polarisation is averaged over about 0.1 eV, and is negative since it favours the minority spin.", "This is the lowest state found from five collinear starts. The list's distances and energies, per Fe, are from rougher runs with fewer k-points, on the structure relaxed from parallel spins. With the two compared states relaxed and with the full k-points, the best other state lies 6.9 meV per Fe higher. The list leaves out the state without moments, which lies at +1414.", "By our own fit to the orders' energies, the Fe–Fe pairs at 6.27 Å favour opposed spins, yet this order has them parallel. So a non-collinear order, which this search leaves out, is likely to be lower."]}}